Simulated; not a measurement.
{"formula": "RbKFeO3", "space_group": "P-1", "property": "refractive index and optical absorption", "method": {"name": "r²SCAN+U by independent particles, moved to HSE06's gap, without excitons, local fields, phonons or spin–orbit coupling", "program": "dft", "known_error": "We have no test on magnets, and in our tests on 54 other crystals with direct gaps over 1.2 eV, it missed the refractive index measured below the gap by 3% on average."}, "notes": ["In a magnet one shift for all transitions is crude, and those within an ion's own shell, which colour many such crystals, are missing.", "The onsets share the error of HSE06's gap. In our tests on 44 magnetic insulators of 3d metals, HSE06 missed the measured gap, mostly an edge of absorption, by 0.7 eV on average, and was usually too wide.", "Coordinates of k are in the reciprocal axes of the conventional cell.", "The remaining notes are on the crystal's structure and ground state.", "In our tests on oxides, the gap in r²SCAN with a U missed measured ones by 0.5 eV on average, and was about as often too wide as too narrow.", "r²SCAN+U can choose the wrong magnetic order, or give one to a crystal that really has none."], "values": {"refractive_index_at_long_wavelengths": 1.98, "electronic_permittivity": 3.92, "refractive_index_at_589_nm": 2.14, "refractive_index_at_589_nm_by_polarisation": {"at 40° from b": 1.85, "at 54° from c": 2.17, "at 21° from a": 2.38}, "birefringence_at_long_wavelengths": 0.37, "birefringence_at_589_nm": 0.531, "abbe_number": null, "onset_of_direct_absorption_at_1_per_μm_eV": 2.49, "onset_above_band_gap_eV": 0.01, "onset_of_direct_absorption_at_10_per_μm_eV": 2.87, "direct_absorption_at_589_nm_per_μm": 0, "efficiency_of_an_ideal_solar_cell_0.5_μm_thick_by_direct_absorption_percent": 12.5}, "structure": {"cell": {"a": 5.312, "b": 6.116, "c": 6.459, "alpha": 69.85, "beta": 84.89, "gamma": 81.8}, "sites": [["Rb", "2i", 0.238, 0.2035, 0.009], ["K", "2i", 0.2933, 0.5353, 0.3099], ["Fe", "2i", 0.2506, 0.9393, 0.596], ["O", "2i", 0.0054, 0.795, 0.5186], ["O", "2i", 0.2818, 0.7366, 0.8702], ["O", "2i", 0.4834, 0.1291, 0.6182]], "relaxed_in": "r²SCAN+U (U = 2.5 eV on Fe)", "starting_structure": "a calculated one from the Alexandria database"}, "ground_state": {"method": "r²SCAN+U", "program": "dft", "energy_above_hull_meV_per_atom": 17, "magnetic_order": "antiferromagnetic"}, "notes_on_the_results": {"notes": ["Every transition is moved up by 1.16 eV, which makes the least direct gap 2.49 eV, as in HSE06. That is also its band gap, to within 0.02 eV.", "The transition across r²SCAN+U's least direct gap, at the zone-boundary point k = (0.5, 0.5, 0.5), is weak: its Kane energy 2|p|²/m is 0.04 eV, as a mean over polarisations. No transition at that point up to 3.0 eV higher has a mean Kane energy of 1 eV.", "Some polarisation reaches 1 per μm at 2.49 eV, and at 2.95 eV all of them do, a spread of 0.46 eV. The first polarisation lies at 42° from c and the last at 28° from b, 87° apart.", "Up to 9 eV, the mean ε₂, smoothed by 0.1 eV, has 7 peaks, of which the lowest in energy and the most prominent are 2.7 at 3.0 eV, 3.2 at 4.0 eV, 3.9 at 5.5 eV and 2.9 at 7.3 eV.", "The mean index rises by 0.2765 from 656 to 486 nm, for an Abbe number of 4.1, which doesn't count, since the crystal absorbs at or near those wavelengths.", "Sunlight (AM1.5G) offers 6.5 mA/cm² above the band gap of 2.48 eV, of which a film 500 nm thick on a mirror, with no reflection at its front, absorbs 6.3. With only the radiative loss of a perfect absorber with that gap, a film's efficiency would be 12.5%."]}, "run_times": {"this_property": ["HSE06 single point with band energies (12 atoms, 45 k-points, bands at 7 k-points, spin-polarised): 37 s on 16 vCPUs (Intel Xeon).", "r²SCAN+U single point with independent-particle optics (12 atoms, 200 k-points, 103 bands, k·p interpolation between the k-points, spin-polarised): 2.0 min on 16 vCPUs (Intel Xeon).", "r²SCAN+U single point with independent-particle optics (12 atoms, 200 k-points, 1 k-point for the optics, 27 empty bands, spin-polarised): 3.9 min on 16 vCPUs (Intel Xeon).", "Together these used 1.8 vCPU-hours."]}}